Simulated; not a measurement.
{"material": "P4₁2₁2 SiO₂(100) on Fm-3m Pt(110)", "what": "A dielectric film's permittivity, and the inverse capacitance of its ideal interface, calculated in r²SCAN+rVV10", "check_against_measurements": "The interface capacitance from this method failed its check against measurements, so it is only an ideal, abrupt interface's and shouldn't be taken for a real device's. On six measured capacitors it did worse than guessing, being about 60 m²/F too low for two of amorphous Al₂O₃, for which sapphire stood in, and from 7 too low to 9 too high for the others. The permittivities were far better than guessing, but also missed the bars that were set beforehand: the static one through a few crystals with soft modes, and the electronic one narrowly.", "cell": {"method": "Both lattices are from r²SCAN+rVV10 in VASP, and the electrode is strained to fit the film. This is the pair's smallest fit, whose faces needn't be those that would grow. The learned potential PET-MAD, with D3's dispersion, relaxed 32 placings and chose the endings and how the two lie. r²SCAN+rVV10 in our DFT code then relaxed the stack to 0.01 eV/Å, within any symmetry that it nearly had, and with the electrode's last 3 Å held where that potential left it. The DFT runs have no spin. It wasn't searched for unstable modes, and nothing tests whether the two would react.", "film": {"bulk_lattice_lengths_A": [4.954, 4.954, 6.855], "atoms": 60, "thickness_between_outer_atoms_A": 23.0, "plane_at_the_interface_before_relaxing": "1 Si and 1 O"}, "electrode": {"bulk_lattice_lengths_A": [3.935, 3.935, 3.935], "atoms": 21, "thickness_between_outer_atoms_A": 8.0, "plane_at_the_interface_before_relaxing": "3 Pt", "strain_in_the_plane": "+2.8% and +0.6%"}, "shortest_distance_across": "1.99 Å, from the electrode's Pt to the film's O"}, "with_frozen_ions": {"method": "r²SCAN+rVV10, with electrons and then holes drawn in by a charged sheet over the film. The ions are frozen.", "program": "our DFT code", "no_value": "The gate changed the filling of the film's own levels by more than our limit, which is 2% of the added carriers, with both electrons and holes. That says nothing of a real stack's leakage, since this functional's gaps are too narrow and the levels may belong to the film's cut faces."}, "bulk_crystal": {"method": "The dielectric response of the film's bulk crystal in r²SCAN+rVV10, along the film's normal, at 0 K and in a fixed cell", "program": "our DFT code", "known_error": "Against measurements, the electronic value was 5% too high on average (41 crystals). The static one was a median of 5% off (43), but up to 60% too high where a mode is soft, and over three times too high in rutile.", "pressure_at_this_lattice_GPa": -0.6, "static_permittivity": 4.1, "electronic_permittivity": 2.25}, "structure": {"about": "As relaxed above. The first 60 atoms are the film's.", "cell_in_the_plane_A": [[4.954, 0.0], [0.0, 6.855]], "symbols": "O Si O O Si O O Si O O Si O O Si O O Si O O Si O O Si O O Si O O Si O O Si O O Si O O Si O O Si O O Si O O Si O O Si O O Si O O Si O O Si O Pt Pt Pt Pt Pt Pt Pt Pt Pt Pt Pt Pt Pt Pt Pt Pt Pt Pt Pt Pt Pt", "positions_A": "1.12 3.57 38.91; 4.10 6.60 38.24; 0.66 6.29 38.44; 3.06 5.48 38.48; 1.53 4.84 38.19; 3.66 1.20 37.85; 1.48 4.76 36.53; 3.51 1.75 36.30; 1.99 2.15 36.01; 4.47 2.99 36.00; 1.06 3.44 35.72; 3.93 0.41 35.47; 1.18 3.82 34.15; 4.07 -0.03 33.90; 0.63 6.39 33.63; 3.11 5.57 33.60; 1.58 5.13 33.29; 3.68 1.27 33.02; 1.44 4.72 31.73; 3.53 1.71 31.47; 2.01 2.16 31.20; 4.49 2.97 31.15; 1.06 3.42 30.86; 3.91 0.42 30.58; 1.21 3.83 29.31; 4.07 -0.02 29.03; 0.64 6.39 28.76; 3.11 5.58 28.70; 1.59 5.13 28.42; 3.69 1.27 28.13; 1.43 4.71 26.87; 3.53 1.71 26.59; 2.00 2.15 26.32; 4.48 2.98 26.27; 1.05 3.41 25.98; 3.92 0.43 25.69; 1.21 3.84 24.43; 4.07 -0.03 24.15; 0.65 6.39 23.87; 3.13 5.55 23.85; 1.60 5.13 23.55; 3.66 1.24 23.23; 1.47 4.71 21.99; 3.54 1.73 21.70; 2.02 2.16 21.39; 4.49 3.01 21.47; 1.05 3.43 21.11; 4.00 0.50 20.75; 1.11 3.85 19.56; 4.03 6.83 19.23; 0.57 6.36 18.83; 3.05 5.55 19.11; 1.57 5.11 18.66; 3.51 1.18 18.28; 1.66 4.62 17.12; 3.71 1.59 16.73; 2.28 2.20 16.14; 4.74 2.84 16.69; 1.17 3.46 16.12; 4.19 0.29 15.93; 2.50 2.12 6.00; 3.33 4.41 7.08; 0.85 4.41 8.62; 3.32 4.42 9.95; 0.84 4.39 11.29; 3.37 4.43 12.80; 0.89 4.32 14.01; 4.15 6.69 6.00; 0.02 2.12 7.08; 2.50 2.12 8.62; 0.02 2.11 9.92; 2.51 2.13 11.30; 4.96 2.11 12.72; 2.48 2.10 13.87; 0.85 4.41 6.00; 1.68 6.69 7.08; 4.15 6.69 8.62; 1.67 6.69 9.96; 4.14 6.68 11.36; 1.62 6.63 12.79; 4.11 6.71 14.00"}, "run_times": ["structure search with the learned potential PET-MAD and D3 (81 atoms): 217 s on 16 vCPUs (AMD EPYC).", "r²SCAN+rVV10 relaxation of the stack in our DFT code (81 atoms): 462 s on 16 vCPUs (AMD EPYC).", "r²SCAN+rVV10 gating of the stack with frozen ions in our DFT code, 2 runs (81 atoms): 341 to 460 s each on 16 vCPUs (AMD EPYC).", "r²SCAN+rVV10 dielectric response of the bulk crystal in our DFT code (12 atoms): 39 s on 16 vCPUs (AMD EPYC)."]}